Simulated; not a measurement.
{"formula": "C2H3CuO2", "space_group": "P2_1/m", "property": "refractive index and optical absorption", "method": {"name": "r²SCAN+rVV10 by independent particles, moved to HSE06's gap, without excitons, local fields, phonons or spin–orbit coupling", "program": "dft", "known_error": "In our tests on 54 crystals with direct gaps over 1.2 eV, it missed the refractive index measured below the gap by 3% on average, while Abbe numbers were about a quarter too high, and absorption near the edge was often only half the measured."}, "notes": ["Local fields would lower the index and the absorption most for light polarised perpendicular to its chains.", "The onsets share the error of HSE06's gap. In our tests on 80 compounds of Cu or Ag, HSE06 missed the measured gap by 0.35 eV on average, and was usually too narrow.", "The remaining notes are on the crystal's structure and ground state.", "r²SCAN binds monovalent Cu in oxides too weakly against divalent Cu and the metal, by about 0.1 eV for each Cu atom in our test against measurement. So it makes Cu₂O unstable against CuO and Cu, though the real one is stable.", "r²SCAN+rVV10 puts Cu's and Ag's filled d levels too high, so such a compound's gap is typically 0.6 to 1.1 eV too narrow, and can close."], "structure": {"cell": {"a": 5.136, "b": 5.762, "c": 9.839, "beta": 92.63}, "sites": [["Cu", "2e", 0.0875, 0.25, 0.0405], ["Cu", "2e", 0.6618, 0.25, 0.9171], ["H", "2e", 0.4051, 0.25, 0.6259], ["H", "2e", 0.6399, 0.25, 0.4188], ["H", "4f", 0.1264, 0.0977, 0.559], ["H", "4f", 0.3811, 0.0984, 0.3287], ["C", "2e", 0.0741, 0.25, 0.7518], ["C", "2e", 0.1938, 0.25, 0.6161], ["C", "2e", 0.5088, 0.25, 0.3289], ["C", "2e", 0.6546, 0.25, 0.2008], ["O", "2e", 0.2226, 0.25, 0.8585], ["O", "2e", 0.5145, 0.25, 0.0899], ["O", "2e", 0.8277, 0.25, 0.7517], ["O", "2e", 0.9, 0.25, 0.2057]], "relaxed_in": "r²SCAN+rVV10", "starting_structure": "a measured one from the Crystallography Open Database"}, "values": {"refractive_index_at_long_wavelengths": 1.8, "electronic_permittivity": 3.25, "refractive_index_at_589_nm": 1.86, "refractive_index_at_589_nm_by_polarisation": {"at 22° from c": 1.79, "along b": 1.81, "at 25° from a": 1.97}, "birefringence_at_long_wavelengths": 0.159, "birefringence_at_589_nm": 0.174, "abbe_number": 19, "onset_of_direct_absorption_at_1_per_μm_eV": 3.35, "onset_above_band_gap_eV": 0.58, "onset_of_direct_absorption_at_10_per_μm_eV": 3.82, "direct_absorption_at_589_nm_per_μm": 0, "efficiency_of_an_ideal_solar_cell_0.5_μm_thick_by_direct_absorption_percent": 1.6}, "ground_state": {"method": "r²SCAN+rVV10", "program": "dft", "energy_above_hull_meV_per_atom": 153, "magnetic_order": "none"}, "notes_on_the_results": {"notes": ["Every transition is moved up by 1.42 eV, which makes the least direct gap 3.24 eV, as in HSE06. The band gap in HSE06 is 2.78 eV, and without phonons nothing is absorbed between the two.", "The transition across r²SCAN+rVV10's least direct gap, at Γ, is forbidden or nearly so: its Kane energy 2|p|²/m is under 0.01 eV. No transition at that point up to 3.0 eV higher has a mean Kane energy of 1 eV.", "Some polarisation reaches 1 per μm at 3.28 eV, and at 4.15 eV all of them do, a spread of 0.88 eV. The first polarisation lies along b and the last at 18° from c, 90° apart.", "Up to 10 eV, the mean ε₂, smoothed, has peaks of 1.7 at 4.2 eV, 2.0 at 5.8 eV and 3.4 at 9.2 eV.", "Sunlight (AM1.5G) offers 3.3 mA/cm² above the band gap of 2.78 eV, of which a film 500 nm thick on a mirror, with no reflection at its front, absorbs 0.7 by direct transitions. With only the radiative loss of a perfect absorber with that gap, a film's efficiency would be 1.6%. With so indirect a gap a real film also absorbs with a phonon's help, as silicon does, and could be far more efficient.", "The remaining notes are on the crystal's structure and ground state.", "Its volume ends 8% smaller and its cell's b ends 7% shorter than in the measured structure from which it began. The calculation leaves out thermal and zero-point expansion."]}, "run_times": {"this_property": ["HSE06 single point with band energies (32 atoms, 60 k-points, bands at 7 k-points): 44 s on 16 vCPUs (AMD EPYC).", "r²SCAN+rVV10 single point with independent-particle optics, 2 runs (32 atoms, 75 k-points): 19 s (1 k-point for the optics, 42 empty bands) and 2.3 min (74 empty bands) on 16 vCPUs (AMD EPYC).", "Together these used 53 vCPU-minutes."]}}